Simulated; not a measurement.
{"formula": "C12H8CoN2O6", "space_group": "C2/c", "property": "surface energy and band edges", "of": {"face": "(0 0 1)", "terminations": ["C, with HN at 0.40 Å beneath it as cut", "3 O, with C at 0.46 Å beneath it as cut"]}, "method": {"name": "r²SCAN+rVV10 on a slab, with HSE06 for the band edges that are marked so", "program": "dft", "known_error": "Magnets with a gap are untested, and on ten faces of other crystals ionisation energies were on average 0.8 eV too low in r²SCAN and 0.4 eV off in HSE06, and up to 1.7 and 1.1 too low."}, "notes": ["The slab was started in the crystal's magnetic order, and no other was tried at the face.", "The band edges are the crystal's own, and leave out the face's states in the gap, which either side may hold.", "Layers, chains or molecules can stay where the learned potential left them, with forces under the limit, so the outer atoms' moves are unsure.", "The moments are sizes, for each element's outermost atoms, however deep those lie. Each is within a sphere whose radius is about 0.4 of its atom's shortest bond, so a change in that bond at the face changes the value by that alone.", "The cut breaks 2.6 H–C (1.08 Å) and 2.6 N–O (1.32 Å) bonds per nm², for the two new faces together.", "The slab's two sides differ, so its energy and stress are their means, and any pair of numbers is in the order of the terminations.", "The slab's atoms weren't shaken in DFT, so any distortion that orders the orbitals at the face may have been missed. In our tests with a U on six faces whose ions have a choice of orbitals, shaking lowered two surface energies, by 12 and 23%.", "The slab is bare and stoichiometric. A learned potential (PET-OMat) chose its cut and starting positions, from which r²SCAN+rVV10 relaxed it, with its middle held. A reconstruction may have been missed.", "The remaining notes are on the crystal's structure and ground state.", "Without a U, the gap in r²SCAN+rVV10 of a compound with moments on an open d shell can be several times too narrow.", "r²SCAN+rVV10 can choose the wrong magnetic order, or give one to a crystal that really has none."], "caution": "Some of these results are doubtful; see the notes after them.", "structure": {"cell": {"a": 13.872, "b": 5.447, "c": 15.014, "beta": 95.16}, "sites": [["N", "8f", 0.1619, 0.2509, 0.3695], ["H", "8f", 0.0691, 0.3268, 0.4655], ["H", "8f", 0.1245, 0.0231, 0.0614], ["H", "8f", 0.1752, 0.305, 0.1351], ["H", "8f", 0.2413, 0.3417, 0.7222], ["Co", "4e", 0, 0.4241, 0.25], ["C", "8f", 0.0273, 0.0802, 0.7075], ["C", "8f", 0.1246, 0.2013, 0.4479], ["C", "8f", 0.1574, 0.0054, 0.4994], ["C", "8f", 0.231, 0.147, 0.9724], ["C", "8f", 0.232, 0.1062, 0.3405], ["C", "8f", 0.2328, 0.4097, 0.1093], ["O", "8f", 0.0473, 0.128, 0.1772], ["O", "8f", 0.0473, 0.2834, 0.6751], ["O", "8f", 0.1308, 0.4434, 0.3223]], "relaxed_in": "r²SCAN+rVV10", "starting_structure": "a measured one from the Crystallography Open Database", "slab": {"atoms": 232, "thickness_A": 29.9, "surface_cell": {"a": 7.45, "b": 10.89, "gamma": 111.4}}}, "values": {"mean_surface_energy_J_per_m2": 0.57, "ionisation_energy_eV": [5.26, 6.7], "electron_affinity_eV": [4.1, 5.54], "ionisation_energy_hse06_eV": [6.38, 7.88], "electron_affinity_hse06_eV": [3.82, 5.31], "empty_surface_states_below_conduction_bottom_eV": 0.23, "mean_tensile_surface_stress_averaged_over_directions_N_per_m": 0.4, "outer_atoms_move_out_from_slab_middle_A": [{"C": 0.09}, {"O": {"least": -0.33, "greatest": -0.11}}], "moment_within_spheres_of_topmost_atoms_μB": [{"Co": 2.52}, {"Co": 1.64}], "their_moment_within_spheres_in_the_crystal_μB": [{"Co": 2.52}, {"Co": 2.52}]}, "ground_state": {"method": "r²SCAN+rVV10", "program": "dft", "energy_above_hull_meV_per_atom": 314, "magnetic_order": "antiferromagnetic"}, "notes_on_the_results": {"notes": ["Relaxing forms new H–O bonds of 0.97 Å.", "It moves H atoms by up to 2.0 Å, so the values are of a face that has rearranged, and may no longer end as it was cut."]}, "run_times": {"this_property": ["The learned potential PET-OMat, first guess at the structure, which DFT may not use (116 atoms): 42 s on 4 vCPUs (AMD EPYC).", "The learned potential PET-OMat, screening and relaxations of candidate slabs, 2 runs: 14 s (at most 96 atoms) and 5.1 min (at most 200 atoms, 1 face) on 16 vCPUs.", "r²SCAN+rVV10 single point, 8 runs (spin-polarised): from 54 s (116 atoms, 36 k-points) to 19 min (232 atoms, 12 k-points, cell with vacuum) on 16 vCPUs, summing to 64 min.", "r²SCAN+rVV10 single point (232 atoms, 40 k-points, spin-polarised, cell with vacuum): 34 min on 32 vCPUs (Intel Xeon).", "r²SCAN+rVV10 relaxation in a fixed cell, 2 runs (spin-polarised, cell with vacuum): 7.0 min (116 atoms, 6 k-points, 13 steps) and 16 min (232 atoms, 9 k-points, 6 steps) on 16 vCPUs (Intel Xeon).", "r²SCAN+rVV10 single point with band energies, 2 runs (spin-polarised): 46 s (116 atoms, 8 k-points, bands at 1 k-point) and 24 min (232 atoms, 12 k-points, bands at 17 k-points, cell with vacuum) on 16 vCPUs (Intel Xeon).", "HSE06 single point with band energies (116 atoms, 6 k-points, bands at 3 k-points, spin-polarised): 2.5 min on 32 vCPUs (AMD EPYC).", "HSE06 single point (116 atoms, 6 k-points, spin-polarised, cell with vacuum): 11 min on 16 vCPUs (Intel Xeon).", "Together these used 54 vCPU-hours.", "These runs were for 2 cuts of its faces together."]}}